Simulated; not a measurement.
{"formula": "C8H12N2O5", "space_group": "P-1", "property": "orbital make-up of the electronic states", "method": {"name": "r²SCAN+rVV10, with Löwdin's projections of the states", "program": "our DFT code", "known_error": "In our tests on 61 crystals, our DFT code and VASP agreed within 0.05 eV on a centre and 1 point on a share nine times in ten, but another choice of orbitals often changes a share by 10 to 60% of itself, and typically moves a centre by 0.1 eV, or by 0.3 for an early metal's d and 0.7 for a metal's p."}, "notes": ["Our DFT code projects the states on free atoms' orbitals, made orthogonal by Löwdin's method, and our own script averages over energy, so counts and shares are approximate.", "A shell's centre is the mean energy of the middle 80% of its filled states, over all its element's atoms, and its marks are the means around their 10% and 90% points. Its count includes its share of the bonds, so a formally empty shell has one too.", "Energies are from the valence-band top, and states are counted down to −12 eV. A shell may have gaps between its marks, so its centre is a mean and needn't be a level. Weight in a distant band can pull a mark far out, and the centre too.", "The shares of the highest filled and the lowest empty state are means over any states that are degenerate with them. Those within 0.3 eV can differ, since a flatter band nearby can outweigh that state.", "The rest of the states lies in shells that aren't named, such as most elements' outer s, or in no orbital, as between the atoms.", "The remaining notes are on the crystal's structure and ground state.", "In a crystal of molecules, the gap in r²SCAN+rVV10 was typically 35 to 45% narrower than by G₀W₀ in our tests."], "caution": "Some of these results are doubtful; see the notes after them.", "values": {"filled_shells": {"C 2p": {"electrons_per_atom": 2.5, "centre_eV": -5.37, "lower_mark_eV": -8.8, "upper_mark_eV": -2.6}, "H 1s": {"electrons_per_atom": 0.7, "centre_eV": -5.42, "lower_mark_eV": -10.0, "upper_mark_eV": -2.3}, "O 2p": {"electrons_per_atom": 4.5, "centre_eV": -3.51, "lower_mark_eV": -7.4, "upper_mark_eV": -0.7}, "N 2p": {"electrons_per_atom": 3.9, "centre_eV": -4.69, "lower_mark_eV": -10.1, "upper_mark_eV": -0.1}}, "shares_within_0.3_eV_of_the_valence_band_top_percent": {"N 2p": 67, "O 2p": 17, "C 2p": 8, "H 1s": 5, "the rest": 3}, "shares_within_0.3_eV_of_the_conduction_band_bottom_percent": {"C 2p": 52, "O 2p": 34, "H 1s": 5, "N 2p": 1, "the rest": 8}, "shares_of_the_highest_filled_state_percent": {"N 2p": 73, "O 2p": 11, "C 2p": 8, "H 1s": 5, "the rest": 3}, "shares_of_the_lowest_empty_state_percent": {"C 2p": 52, "O 2p": 34, "H 1s": 5, "N 2p": 1, "the rest": 7}}, "structure": {"cell": {"a": 7.39, "b": 8.146, "c": 8.993, "alpha": 73.06, "beta": 67.17, "gamma": 71.1}, "sites": [["C", "2i", 0.0237, 0.3992, 0.2223], ["C", "2i", 0.1132, 0.7117, 0.7685], ["C", "2i", 0.1897, 0.1076, 0.0569], ["C", "2i", 0.2225, 0.1687, 0.6489], ["C", "2i", 0.2315, 0.1691, 0.3843], ["C", "2i", 0.234, 0.2831, 0.2163], ["C", "2i", 0.3075, 0.5953, 0.7975], ["C", "2i", 0.4064, 0.6338, 0.2935], ["H", "2i", 0.0413, 0.537, 0.6714], ["H", "2i", 0.0385, 0.5028, 0.1122], ["H", "2i", 0.0739, 0.1413, 0.7168], ["H", "2i", 0.0991, 0.8736, 0.9227], ["H", "2i", 0.1558, 0.7926, 0.6445], ["H", "2i", 0.2518, 0.2549, 0.7043], ["H", "2i", 0.2851, 0.5698, 0.3765], ["H", "2i", 0.3384, 0.0454, 0.6441], ["H", "2i", 0.336, 0.3688, 0.1829], ["H", "2i", 0.3924, 0.7535, 0.3315], ["H", "2i", 0.4063, 0.6619, 0.1676], ["H", "2i", 0.4594, 0.1108, 0.0655], ["O", "2i", 0.2291, 0.2637, 0.4845], ["O", "2i", 0.2319, 0.0139, 0.4233], ["O", "2i", 0.2639, 0.9914, 0.9704], ["O", "2i", 0.3659, 0.6046, 0.9023], ["O", "2i", 0.4034, 0.4839, 0.6928], ["N", "2i", 0.0124, 0.8232, 0.8908], ["N", "2i", 0.3094, 0.175, 0.0935]], "relaxed_in": "r²SCAN+rVV10", "starting_structure": "a measured one from the Crystallography Open Database"}, "ground_state": {"method": "r²SCAN+rVV10", "program": "our DFT code", "energy_above_hull_meV_per_atom": 188, "magnetic_order": "none"}, "notes_on_the_results": {"notes": ["What a shell has below the lowest energy that is counted, as in the 2s bands of N, O and F, is left out, so its count can be short. That limit may run through a band here, so the marks and centres of N 2p may depend on it.", "The remaining notes are on the crystal's structure and ground state.", "Its volume ends 6% smaller than in the measured structure from which it began. The calculation leaves out thermal and zero-point expansion."]}, "run_times": {"this_property": ["Our DFT code, r²SCAN+rVV10 single point with density of states (54 atoms, 48 k-points, 504-point k-mesh for the density of states): 2.1 min on 16 vCPUs (AMD EPYC)."]}}